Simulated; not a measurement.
{"formula": "FrYbCl3", "space_group": "Pm-3m", "property": "refractive index and optical absorption", "method": {"name": "r²SCAN+rVV10 by independent particles, moved to HSE06's gap, without excitons, local fields, phonons or spin–orbit coupling", "program": "dft", "known_error": "We have no test on compounds of ytterbium, and in our tests on 54 other crystals with direct gaps over 1.2 eV, it missed the refractive index measured below the gap by 3% on average."}, "notes": ["The onsets share the error of HSE06's gap. In our tests on two compounds of divalent ytterbium, HSE06's gap without spin–orbit coupling was 0.3 and 0.85 eV narrower than the measured one.", "HSE06 puts ytterbium's filled 4f levels too high, so a gap that starts from them is too narrow, and far too narrow with the coupling.", "The remaining notes are on the crystal's structure and ground state.", "Nearly all the compounds of Fr from which the hull is built are copies of like elements' compounds, so a missing competing phase is likelier than usual.", "r²SCAN binds trivalent Yb too weakly, by about 0.6 eV for each Yb atom beyond its usual error, and divalent YbCl₂ by 0.4, in our tests against measurement.", "r²SCAN puts ytterbium's filled 4f states too high, so the real gap may be much wider than r²SCAN's.", "The ground state's two gaps alone don't show whether spin–orbit coupling has inverted the bands.", "With spin–orbit coupling a gap in r²SCAN+rVV10 is usually too narrow, unless the bands are inverted, so it needn't be nearer the real one than the gap without."], "caution": "Some of these results are doubtful; see the notes after them.", "structure": {"cell": {"a": 5.383}, "sites": [["Fr", "1a", 0, 0, 0], ["Yb", "1b", 0.5, 0.5, 0.5], ["Cl", "3c", 0, 0.5, 0.5]], "relaxed_in": "r²SCAN+rVV10", "starting_structure": "a guess, made by putting other elements into another crystal's structure, with its cell estimated from like compounds, by learned potentials and a fit to DFT's volumes"}, "values": {"refractive_index_at_long_wavelengths": 1.74, "electronic_permittivity": 3.04, "refractive_index_at_589_nm": 1.79, "abbe_number": 19, "onset_of_direct_absorption_at_1_per_μm_eV": 3.36, "onset_above_band_gap_eV": 0.46, "onset_of_direct_absorption_at_10_per_μm_eV": 3.6, "direct_absorption_at_589_nm_per_μm": 0, "efficiency_of_an_ideal_solar_cell_0.5_μm_thick_by_direct_absorption_percent": 2.4}, "ground_state": {"method": "r²SCAN+rVV10", "program": "dft", "energy_above_hull_meV_per_atom": 0, "magnetic_order": "none"}, "notes_on_the_results": {"notes": ["The shift to HSE06's gap, of 2.09 eV, is probably set by d or f levels. It would then be false for the other transitions, and this spectrum far from the real one.", "Every transition is moved up by 2.09 eV, which makes the least direct gap 2.90 eV, as in HSE06. That is also its band gap.", "The transition across r²SCAN+rVV10's least direct gap, at Γ, is weak: its Kane energy 2|p|²/m is 0.03 eV, as a mean over polarisations. That is summed over the 3 transitions within about 0.03 eV of the lowest. No transition at that point up to 3.0 eV higher has a mean Kane energy of 1 eV.", "Direct absorption that is under 1 per μm, but can still matter in a thick piece, begins at the least direct gap of 2.90 eV.", "Up to 10 eV, the mean ε₂, smoothed by 0.1 eV, has peaks of 1.3 at 3.8 eV, 0.92 at 5.1 eV and 0.65 at 6.3 eV.", "Sunlight (AM1.5G) offers 2.5 mA/cm² above the band gap of 2.90 eV, of which a film 500 nm thick on a mirror, with no reflection at its front, absorbs 1.0. With only the radiative loss of a perfect absorber with that gap, a film's efficiency would be 2.4%. That is as uncertain as the absorption near the edge.", "The shift exceeds the gap that it corrects, so the strength of the absorption near the edge is uncertain. r²SCAN+rVV10 misplaces the f levels of Yb, so the transitions from or to them are unreliable.", "Spin–orbit coupling, which is left out, narrows the least direct gap by 0.64 eV, and may move the onsets by as much. The Abbe number would be lower, with the edge so near to blue light. A solar cell's efficiency could be far from this one.", "The remaining notes are on the crystal's structure and ground state.", "The crystal's relaxation began in space group I4/mcm with 10 atoms in the primitive cell, and ended within 0.03 Å of the higher symmetry of space group Pm-3m."]}, "run_times": {"this_property": ["HSE06 single point with band energies (5 atoms, 5×5×5 k-mesh, bands at 3 k-points): 93 s on 16 vCPUs (AMD EPYC).", "r²SCAN+rVV10 single point with independent-particle optics, 2 runs (5 atoms, 256 k-points): 20 s (1 k-point for the optics, 14 empty bands) and 2.4 min (33 empty bands, k·p interpolation between the k-points) on 4 vCPUs (Intel Xeon).", "Together these used 36 vCPU-minutes."]}}